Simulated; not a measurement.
{"property": "core-level binding energies and their shifts (XPS)", "surface": "bare monoclinic HfO₂(-111)", "species": "Mo(CO)6 (hexacarbonylmolybdenum), adsorbed whole. 3 of its O are each bonded to 1 Hf of the surface; 1 of its C is bonded to 1 O of the surface.", "structure_from": "r²SCAN+rVV10 in our DFT code relaxed it, after a search with a learned potential. It's the lowest structure found in which the adsorbate stays whole, and its reactions, which may lead lower, weren't searched for. In that functional it lies at -1.53 eV from the clean slab and the free adsorbate.", "series": ["Core levels after adsorption of the metal carbonyls on bare monoclinic HfO₂(-111), changing the metal", "Core levels after adsorption of compounds of Mo on bare monoclinic HfO₂(-111), changing the ligands", "Core levels after adsorption of Mo(CO)6 on bare oxides, changing the oxide", "Core levels after adsorption of Mo(CO)6 on monoclinic HfO₂(-111), changing how the surface is ended"], "slab": "The slab was cut from the bulk crystal, with 3 trilayers, of which the lowest is held. Its back is bare and relaxed. Here its cell has 78 O, 36 Hf, Mo and 6 C in all, on 1.31 nm², which makes 0.76 of the added species per nm².", "definition": "A binding energy is the energy that takes one electron out of that atom's core shell, with the other electrons relaxed and the nuclei held, as in the main line of an X-ray photoelectron spectrum (XPS). It counts from the clean face's vacuum level, with the substrate's own lines held where they are on the clean face, as spectra are aligned in practice. A measured spectrum counts from the sample's Fermi level, and so lies several eV lower, so it's the distances between the lines here, the substrate's included, that compare with one. A shift is this line less the other, so that a positive one is a higher binding energy. Its initial-state part is the change in the depth of the shell's Kohn–Sham level without a hole, and its final-state part is the rest, which is negative where the hole is better screened. Satellites, multiplets and vibrations are left out.", "method": "Plane-wave PAW DFT in VASP 6.6.1, in r²SCAN, HSE06 and PBEsol, all on that one structure, with a cutoff of 450 eV, real-space projectors, Gaussian smearing of 0.05 eV, the Γ point, and the Coulomb kernel cut off across the vacuum. The PAW files are O, Hf_sv_GW, Mo_sv and C. Each energy is the difference of two self-consistent total energies, with and without the hole (ΔSCF). The hole is spherical and has no spin, and the rest of the core is frozen. The runs have no spin. The electron leaves the slab. Our own classical correction turns the thin slab, with a hole in every cell, into a thick solid with one hole. It treats the hole as a charge in a layered dielectric (after Komsa and Pasquarello, Phys. Rev. Lett. 110, 095505, 2013), whose permittivity is the slab's own answer to a field in r²SCAN. With a hole the bands' fillings are held, with few or no empty bands, so VASP's warnings of too few bands and of their order are expected. The energy is minimised until a step gains under 3 meV, or for at most 16 steps (twice, if those still gain over 30), in PBEsol from the ground state's orbitals, and then in each other functional from the last one's. That aims at the state which grows out of the ground state, though where the hole pulls an empty level down, electrons can drift into it. Charges are Bader's, from critic2, and count the hole's own. They're only a rough guide to a shift, since a hole makes its atom's basin swell, and the border between two atoms of one element moves easily. So a species' gain of Bader electrons overstates what the hole draws from the slab, most of all where its atom is bonded to the surface. A bond here is a distance within about 0.4 Å of the sum of two covalent radii.", "scale": "", "known_errors": "Our lab check was on OH, water and small molecules on oxides, half of them on TiO₂. r²SCAN missed 14 measured shifts between two lines of one element in one sample by 0.30 eV on average, or 11% of their mean size (HSE06 by 0.31 eV and PBEsol by 0.29 eV), and by 1.1 at most, and had the right sign in 14 of the 14 of 0.2 eV or more. It missed 4 distances between lines of unlike elements by 0.34 eV on average, or 0.16% (HSE06 by 0.26 eV and PBEsol by 0.53 eV), and by 0.5 at most. That met our own marks. It had no case like this one, with such a species on this sort of substrate, so these values' errors may be larger. A transition metal's own line in a compound is less sure: r²SCAN missed 6 measured shifts of Ti, Cr, Fe and Co between gases by 0.45 eV on average, or 18% (HSE06 by 0.30 eV). The scale of Mo and Hf is set in a metallic crystal, and carries over to other materials less well. On such scales r²SCAN's binding energies of gases were off from measurements by -0.1 to +0.1 eV for Sn, -1.2 to -0.3 eV for Ti, -1.1 to -0.3 eV for Cr, +0.3 to +0.4 eV for Fe and +0.2 to +0.9 eV for Co (at most 0.3%), and no other element was tested. A distance between such a line and another element's has that error too, and shifts between like compounds should be surer. On the molecules by which we chose the PAW files, r²SCAN's shifts differed on average from those of all-electron PySCF, whose whole core relaxes, by 0.17 eV for Mo (3%; 4 molecules; 0.04 eV in the final-state part alone), 0.03 eV for O (2%; 8 molecules; 0.05 eV in the final-state part alone), 0.05 eV for C (1%; 10 molecules; 0.03 eV in the final-state part alone) and 0.04 eV for Hf (2%; 3 molecules; 0.25 eV in the final-state part alone). In tests on a few insulators and semiconductors, a line moved by 0.03 eV on average and 0.16 at most with the holes twice as far apart, at the same coverage (21 holes, in PBEsol); by 0.03 eV on average and 0.10 at most with a thicker slab (9 holes, in PBEsol); by 0.01 eV on average and 0.08 at most with a finer k-mesh (15 holes, in PBEsol); by 0.03 eV on average and 0.13 at most with a cutoff of 600 eV and exact projectors (9 holes, in r²SCAN). Between our thin slabs of one compound, the distance of the substrate's own lines from each other varies by up to about 0.4 eV (0.7 in SrTiO₃). No shift of a surface species from a free molecule was checked against measurements, and such a one also has the error of the face's vacuum level. The lines are for this coverage, and include the field of the species in the other cells. In three PBEsol tests outside metals, a quarter of the coverage moved a line by 0.14 to 0.37 eV, or 14 to 27% of the species' change to the vacuum level. A line also depends on its structure: bonds 0.02 Å shorter moved one molecule's Hf 4f by 0.22 eV.", "substrate": {"about": "Its own lines are of a hole on one atom near the clean slab's middle, which is only 4 Å under its outermost atoms, moved by their initial-state shifts to the mean of that element's atoms there.", "binding_energy_eV": {"Hf 4f7/2": {"r²SCAN": 21.57, "HSE06": 21.54, "PBEsol": 21.24}, "O 1s": {"r²SCAN": 535.48, "HSE06": 535.48, "PBEsol": 535.65}}, "standard_deviation_of_those_atoms'_levels_in_r²SCAN_eV": {"Hf": 0.1, "O": 0.33}, "electronic_permittivity_in_the_slab's_middle_in_r²SCAN": 4.6, "change_of_the_vacuum_level_from_the_clean_face's_in_r²SCAN_eV": 0.57}, "lines": [{"line": "Mo 3d5/2", "atom": "Mo1", "which_is": "Mo in Mo(CO)6, bonded to 6 C", "atoms_like_it_with_itself": 1, "bond_lengths_ang": {"C": [1.99, 1.99, 2.05, 2.06, 2.09, 2.2]}, "height_over_the_clean_face's_outermost_heavy_atom_ang": 2.8, "binding_energy_eV": {"r²SCAN": 233.15, "HSE06": 233.22, "PBEsol": 233.05}, "shifts": [{"from": "free Mo(CO)6's Mo bonded to 6 C", "eV": {"r²SCAN": -1.7, "HSE06": -1.63, "PBEsol": -1.74}, "initial-state_part_in_r²SCAN_eV": -0.62, "final-state_part_in_r²SCAN_eV": -1.08}], "in_r²SCAN": {"bader_charge_without_and_with_the_hole_e": [1.42, 1.11], "species'_gain_of_bader_electrons_with_the_hole": 0.16, "correction_for_the_hole's_images_already_included_eV": 2.83}}, {"line": "O 1s", "atom": "O2", "which_is": "O in Mo(CO)6, bonded to C, and to Hf of the surface", "atoms_like_it_with_itself": 1, "bond_lengths_ang": {"C": [1.27], "surface Hf": [2.19]}, "height_over_the_clean_face's_outermost_heavy_atom_ang": 1.3, "binding_energy_eV": {"r²SCAN": 536.41, "HSE06": 536.4, "PBEsol": 536.5}, "shifts": [{"from": "the substrate's own line", "eV": {"r²SCAN": 0.93, "HSE06": 0.91, "PBEsol": 0.85}, "initial-state_part_in_r²SCAN_eV": 0.33, "final-state_part_in_r²SCAN_eV": 0.6}, {"from": "free Mo(CO)6's O bonded to C", "eV": {"r²SCAN": -3.37, "HSE06": -3.4, "PBEsol": -3.29}, "initial-state_part_in_r²SCAN_eV": -2.28, "final-state_part_in_r²SCAN_eV": -1.09}], "in_r²SCAN": {"bader_charge_without_and_with_the_hole_e": [-1.23, -0.74], "species'_gain_of_bader_electrons_with_the_hole": 0.26, "correction_for_the_hole's_images_already_included_eV": 2.67}}, {"line": "O 1s", "atom": "O3", "which_is": "O in Mo(CO)6, bonded to C, and to Hf of the surface", "atoms_like_it_with_itself": 2, "bond_lengths_ang": {"C": [1.17], "surface Hf": [2.48]}, "height_over_the_clean_face's_outermost_heavy_atom_ang": 1.4, "binding_energy_eV": {"r²SCAN": 538.08, "HSE06": 538.06, "PBEsol": 538.08}, "shifts": [{"from": "the substrate's own line", "eV": {"r²SCAN": 2.6, "HSE06": 2.57, "PBEsol": 2.43}, "initial-state_part_in_r²SCAN_eV": 2.14, "final-state_part_in_r²SCAN_eV": 0.46}, {"from": "free Mo(CO)6's O bonded to C", "eV": {"r²SCAN": -1.7, "HSE06": -1.74, "PBEsol": -1.72}, "initial-state_part_in_r²SCAN_eV": -0.46, "final-state_part_in_r²SCAN_eV": -1.24}], "in_r²SCAN": {"bader_charge_without_and_with_the_hole_e": [-1.24, -0.76], "species'_gain_of_bader_electrons_with_the_hole": 0.15, "range_of_the_like_atoms'_initial-state_shifts_from_this_one_eV": [0.0, 0.11], "correction_for_the_hole's_images_already_included_eV": 2.78}}, {"line": "C 1s", "atom": "C4", "which_is": "C in Mo(CO)6, bonded to O and Mo, and to O of the surface", "atoms_like_it_with_itself": 1, "bond_lengths_ang": {"O": [1.27], "Mo": [2.2], "surface O": [1.33]}, "height_over_the_clean_face's_outermost_heavy_atom_ang": 1.2, "doubt": "Its energy was slow to settle, probably as electrons drifted into a level that the hole pulls down. So every functional's value may include some or all of that transfer, and a measured line may be split, or lie higher. ", "binding_energy_eV": {"r²SCAN": 292.08, "HSE06": 292.38, "PBEsol": 292.09}, "shifts": [{"from": "free Mo(CO)6's C bonded to O and Mo", "eV": {"r²SCAN": -1.32, "HSE06": -1.39, "PBEsol": -1.31}, "initial-state_part_in_r²SCAN_eV": -0.02, "final-state_part_in_r²SCAN_eV": -1.3}], "in_r²SCAN": {"bader_charge_without_and_with_the_hole_e": [1.23, 0.39], "species'_gain_of_bader_electrons_with_the_hole": 0.69, "correction_for_the_hole's_images_already_included_eV": 2.73}}, {"line": "O 1s", "atom": "O5", "which_is": "O in Mo(CO)6, bonded to C", "atoms_like_it_with_itself": 1, "bond_lengths_ang": {"C": [1.14]}, "height_over_the_clean_face's_outermost_heavy_atom_ang": 5.3, "binding_energy_eV": {"r²SCAN": 537.88, "HSE06": 537.92, "PBEsol": 537.88}, "shifts": [{"from": "the substrate's own line", "eV": {"r²SCAN": 2.4, "HSE06": 2.44, "PBEsol": 2.23}, "initial-state_part_in_r²SCAN_eV": 1.74, "final-state_part_in_r²SCAN_eV": 0.66}, {"from": "free Mo(CO)6's O bonded to C", "eV": {"r²SCAN": -1.9, "HSE06": -1.87, "PBEsol": -1.92}, "initial-state_part_in_r²SCAN_eV": -0.86, "final-state_part_in_r²SCAN_eV": -1.04}], "in_r²SCAN": {"bader_charge_without_and_with_the_hole_e": [-1.14, -0.68], "species'_gain_of_bader_electrons_with_the_hole": 0.16, "correction_for_the_hole's_images_already_included_eV": 2.94}}, {"line": "O 1s", "atom": "O6", "which_is": "O in Mo(CO)6, bonded to C", "atoms_like_it_with_itself": 2, "bond_lengths_ang": {"C": [1.14]}, "height_over_the_clean_face's_outermost_heavy_atom_ang": 2.9, "binding_energy_eV": {"r²SCAN": 538.25, "HSE06": 538.3, "PBEsol": 538.21}, "shifts": [{"from": "the substrate's own line", "eV": {"r²SCAN": 2.77, "HSE06": 2.82, "PBEsol": 2.56}, "initial-state_part_in_r²SCAN_eV": 2.09, "final-state_part_in_r²SCAN_eV": 0.68}, {"from": "free Mo(CO)6's O bonded to C", "eV": {"r²SCAN": -1.53, "HSE06": -1.49, "PBEsol": -1.59}, "initial-state_part_in_r²SCAN_eV": -0.51, "final-state_part_in_r²SCAN_eV": -1.02}], "in_r²SCAN": {"bader_charge_without_and_with_the_hole_e": [-1.15, -0.69], "species'_gain_of_bader_electrons_with_the_hole": 0.14, "range_of_the_like_atoms'_initial-state_shifts_from_this_one_eV": [0.0, 0.12], "correction_for_the_hole's_images_already_included_eV": 2.85}}, {"line": "C 1s", "atom": "C7", "which_is": "C in Mo(CO)6, bonded to O and Mo", "atoms_like_it_with_itself": 5, "bond_lengths_ang": {"O": [1.14], "Mo": [2.09]}, "height_over_the_clean_face's_outermost_heavy_atom_ang": 4.1, "binding_energy_eV": {"r²SCAN": 291.94, "HSE06": 292.38, "PBEsol": 291.9}, "shifts": [{"from": "free Mo(CO)6's C bonded to O and Mo", "eV": {"r²SCAN": -1.46, "HSE06": -1.39, "PBEsol": -1.51}, "initial-state_part_in_r²SCAN_eV": -0.49, "final-state_part_in_r²SCAN_eV": -0.97}], "in_r²SCAN": {"bader_charge_without_and_with_the_hole_e": [0.94, 0.44], "species'_gain_of_bader_electrons_with_the_hole": 0.15, "range_of_the_like_atoms'_initial-state_shifts_from_this_one_eV": [-0.31, 0.24], "correction_for_the_hole's_images_already_included_eV": 2.88}}, {"line": "Hf 4f7/2", "atom": "Hf8", "which_is": "surface Hf bonded to 6 O, and to O of the species", "atoms_like_it_with_itself": 3, "bond_lengths_ang": {"O": [2.08, 2.09, 2.14, 2.16, 2.23, 2.26], "species O": [2.19]}, "height_over_the_clean_face's_outermost_heavy_atom_ang": -0.9, "binding_energy_eV": {"r²SCAN": 21.63, "HSE06": 21.63, "PBEsol": 21.28}, "shifts": [{"from": "the substrate's own line", "eV": {"r²SCAN": 0.06, "HSE06": 0.09, "PBEsol": 0.04}, "initial-state_part_in_r²SCAN_eV": 0.03, "final-state_part_in_r²SCAN_eV": 0.03}], "in_r²SCAN": {"bader_charge_without_and_with_the_hole_e": [2.67, 2.78], "range_of_the_like_atoms'_initial-state_shifts_from_this_one_eV": [-0.17, 0.17], "correction_for_the_hole's_images_already_included_eV": 2.46}}, {"line": "O 1s", "atom": "O9", "which_is": "surface O bonded to 2 Hf, and to C of the species", "atoms_like_it_with_itself": 1, "bond_lengths_ang": {"Hf": [2.11, 2.26], "species C": [1.33]}, "height_over_the_clean_face's_outermost_heavy_atom_ang": 0.0, "binding_energy_eV": {"r²SCAN": 536.63, "HSE06": 536.61, "PBEsol": 536.74}, "shifts": [{"from": "the substrate's own line", "eV": {"r²SCAN": 1.15, "HSE06": 1.13, "PBEsol": 1.09}, "initial-state_part_in_r²SCAN_eV": 0.66, "final-state_part_in_r²SCAN_eV": 0.49}], "in_r²SCAN": {"bader_charge_without_and_with_the_hole_e": [-1.3, -0.78], "correction_for_the_hole's_images_already_included_eV": 2.59}}], "agreement_of_the_functionals": {"shifts_whose_sign_they_agree_on": 12, "shifts_whose_sign_they_disagree_on": 0, "other_shifts_within_0.1_eV_of_zero_in_one_or_more": 1, "their_mean_span": "0.11 eV, or 6% of the shifts' mean size"}, "clean_face's_top_atoms'_binding_energies_in_r²SCAN_eV": ["O bonded to 2 Hf, 0.0 Å deep: 534.35", "Hf bonded to 6 O, 1.4 Å deep: 21.67", "O bonded to 3 Hf, 0.5 Å deep: 535.17", "Hf bonded to 7 O, 1.4 Å deep: 21.33", "O bonded to 4 Hf, 2.2 Å deep: 535.37", "O bonded to 3 Hf, 1.0 Å deep: 535.04", "O bonded to 3 Hf, 2.5 Å deep: 535.28"], "structure": {"about": "In Å, with z along the outward normal. The atoms with lines are numbered, and the rest of the species and the slab's nearest atoms follow.", "cell_ang": [[11.87, 0.0, 0.0], [-4.945, 11.033, 0.0], [0.0, 0.0, 25.0]], "atoms": ["Mo1 0.00 0.00 0.00", "O2 -1.90 1.99 -1.55", "O3 2.41 -1.45 -1.43", "C4 -0.83 1.29 -1.58", "O5 0.84 -1.84 2.47", "O6 2.05 2.44 0.09", "C7 -1.37 0.89 1.30", "Hf8 -2.14 2.27 -3.70", "O9 -0.29 1.33 -2.79", "O -2.09 1.34 2.06", "C -1.36 -1.16 -0.87", "O -2.14 -1.68 -1.57", "C 1.33 1.56 0.18", "C 0.56 -1.18 1.58", "C 1.48 -0.90 -0.98", "O -1.08 1.39 -5.25", "O -0.76 3.83 -3.78", "Hf 0.68 0.42 -4.42", "O -3.88 2.32 -4.96", "O -3.19 4.12 -3.30", "O -3.21 0.34 -3.43", "Hf -2.63 -1.73 -3.90", "Hf 3.59 -1.49 -3.62", "O 2.44 0.45 -3.35", "O -0.58 -1.14 -3.96", "O -2.56 7.63 -3.44", "O -3.84 -3.31 -3.29", "O 1.58 2.41 -4.80", "O -1.40 -3.49 -3.81", "O 5.13 -2.36 -2.79", "Hf -1.98 5.64 -4.00", "Hf -5.10 0.72 -4.25", "Hf -5.06 4.21 -4.26"]}, "run_times": ["the ground state of a slab in VASP, in PBEsol and then r²SCAN and then HSE06, with its answer to a field (121 atoms): 2,845 s on 16 vCPUs (AMD EPYC).", "a core hole of a slab in VASP, in PBEsol and then r²SCAN and then HSE06, 9 runs (121 atoms): 1,991 to 3,662 s each on 16 vCPUs (AMD EPYC)."]}